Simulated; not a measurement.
{"formula": "CaPbLa2O6", "space_group": "R3", "property": "refractive index and optical absorption", "method": {"name": "r²SCAN by independent particles, moved to HSE06's gap, without excitons, local fields, phonons or spin–orbit coupling", "program": "dft", "known_error": "In our tests on 54 crystals with direct gaps over 1.2 eV, it missed the refractive index measured below the gap by 3% on average, while Abbe numbers were about a quarter too high, and absorption near the edge was often only half the measured."}, "notes": ["r²SCAN misplaces the f levels of La, so the transitions from or to them are unreliable.", "The onsets share the error of HSE06's gap. In our tests on 150 semiconductors to which it gave 1 to 4 eV, HSE06 missed the measured gap by 0.3 eV on average, and was up to about 1 eV too narrow in ionic ones.", "The remaining notes are on the crystal's structure and ground state.", "The gap in r²SCAN is typically 20 to 30% too narrow, by our tests."], "structure": {"cell": {"a": 5.99, "c": 14.969}, "sites": [["Ca", "3a", 0, 0, 0], ["Pb", "3a", 0, 0, 0.4961], ["La", "3a", 0, 0, 0.2722], ["La", "3a", 0, 0, 0.7702], ["O", "9b", 0.0598, 0.3449, 0.5638], ["O", "9b", 0.0675, 0.6957, 0.0663]], "relaxed_in": "r²SCAN", "starting_structure": "a calculated one from the Alexandria database"}, "values": {"refractive_index_at_long_wavelengths": 2.04, "electronic_permittivity": 4.18, "refractive_index_at_589_nm": 2.1, "refractive_index_at_589_nm_by_polarisation": {"across c": 2.12, "along c": 2.06}, "birefringence_at_long_wavelengths": 0.062, "birefringence_at_589_nm": 0.067, "abbe_number": 25, "onset_of_direct_absorption_at_1_per_μm_eV": 4.15, "onset_above_band_gap_eV": 0.37, "onset_of_direct_absorption_at_10_per_μm_eV": 4.26, "direct_absorption_at_589_nm_per_μm": 0, "efficiency_of_an_ideal_solar_cell_0.5_μm_thick_by_direct_absorption_percent": 0.0}, "ground_state": {"method": "r²SCAN", "program": "dft", "energy_above_hull_meV_per_atom": 41, "magnetic_order": "none"}, "notes_on_the_results": {"notes": ["Every transition is moved up by 0.94 eV, which makes the least direct gap 4.15 eV, as in HSE06. The band gap in HSE06 is 3.78 eV, and without phonons nothing is absorbed between the two.", "The transition across r²SCAN's least direct gap, at Γ, is allowed: its Kane energy 2|p|²/m is 2.70 eV, as a mean over polarisations (2.2 across c and 3.7 along c). That is summed over the 3 transitions within about 0.03 eV of the lowest.", "The polarisations' onsets lie close together: their spread, from where one reaches 1 per μm to where all do, is 0.01 eV.", "Up to 11 eV, the mean ε₂, smoothed by 0.1 eV, has peaks of 2.8 at 4.8 eV, 7.7 at 7.2 eV and 5.2 at 9.8 eV."]}, "run_times": {"this_property": ["HSE06 single point (10 atoms, 4×4×4 k-mesh): 22 s on 16 vCPUs (Intel Xeon).", "r²SCAN single point with independent-particle optics (10 atoms, 5×5×5 k-mesh, 103 bands, k·p interpolation between the k-points): 48 s on 4 vCPUs (Intel Xeon).", "r²SCAN single point with independent-particle optics (10 atoms, 5×5×5 k-mesh, 1 k-point for the optics, 46 empty bands): 24 s on 4 vCPUs (Intel Xeon).", "Together these used 11 vCPU-minutes."]}}